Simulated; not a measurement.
{"formula": "MgV3O8", "space_group": "C2/c", "property": "altermagnetism and spin splitting", "method": {"name": "r²SCAN+U (U = 1 eV on V)", "program": "dft", "known_error": "Its classing of a given order agreed with a second analysis for all 137 antiferromagnets in our tests, so it is as sure as the calculated order and structure."}, "notes": ["These values belong to the calculated collinear order, which may well not be the real one, and another order would have others.", "The remaining notes are on the crystal's structure and ground state.", "r²SCAN+U can choose the wrong magnetic order, or give one to a crystal that really has none.", "A U can give moments to a compound with one d electron that really has none, as it does the metal SrVO₃, and VO₂, whose ions really pair."], "caution": "The crystal's structure or ground state is in some doubt; see the notes after the results.", "structure": {"cell": {"a": 10.349, "b": 8.544, "c": 13.737, "beta": 101.5}, "sites": [["Mg", "8f", 0.216, 0.0647, 0.3516], ["V", "8f", 0.0161, 0.2569, 0.8882], ["V", "8f", 0.079, 0.2504, 0.1452], ["V", "8f", 0.2206, 0.4287, 0.3681], ["O", "8f", 0.0737, 0.2668, 0.0202], ["O", "8f", 0.079, 0.417, 0.8451], ["O", "8f", 0.0795, 0.0977, 0.8521], ["O", "8f", 0.0874, 0.2526, 0.344], ["O", "8f", 0.1559, 0.2504, 0.6422], ["O", "8f", 0.1627, 0.0813, 0.1846], ["O", "8f", 0.1646, 0.4055, 0.1973], ["O", "8f", 0.2478, 0.0571, 0.5117]], "relaxed_in": "r²SCAN+U (U = 1 eV on V)", "starting_structure": "a calculated one from the Alexandria database"}, "values": {"is_altermagnet": false, "largest_spin_moment_within_a_sphere_μB": 0.7, "best_other_order_less_best_altermagnet_meV_per_magnetic_atom": -0.3}, "ground_state": {"method": "r²SCAN+U", "program": "dft", "energy_above_hull_meV_per_atom": 3, "magnetic_order": "antiferromagnetic", "kind_of_order_is_decided_in_this_method": false}, "notes_on_the_results": {"notes": ["In the calculated order, spins are opposed in all of the V3–V3 pairs at 4.69 Å and in none at 5.05 Å. An element's sites are numbered as they come in the structure. The real crystal's pattern can be another.", "It isn't an altermagnet, since an inversion takes one spin's atoms to the other's, which makes the two spins' bands the same at every k-point. Of the orders that were searched, the best altermagnet lies within 0.5 meV per magnetic atom of it, which is too close to rank. That compares the best order of each sort on the structure and k-points of the search's rougher runs, and so leaves out what each gains by relaxing.", "The remaining notes are on the crystal's structure and ground state.", "The magnetic order is undecided, since the lowest states are too close to rank with confidence.", "The gap depends on the order: in r²SCAN+U and on the same k-points, another state, with a net moment of 1.0 μB per formula unit, has a gap that is 0.06 eV narrower."]}}